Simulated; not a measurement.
{"formula": "C25H34O3", "space_group": "P1", "property": "band gap", "method": {"name": "HSE06, without phonons or spin–orbit coupling, but for the values that name the coupling", "program": "dft", "known_error": "In our tests on crystals of molecules or rare-gas atoms, HSE06's gap was 2 to 4.6 eV narrower than our G₀W₀'s and 3.8 narrower than one measured band gap, though 0.3 above one edge of absorption."}, "notes": ["Coordinates of k are in the reciprocal axes of the conventional cell."], "values": {"band_gap_eV": 4.11, "gap_type": "indirect, but nearly direct", "valence_top_at": "zone-boundary point k = (0, 0, 0.5)", "conduction_bottom_at": "zone-boundary point k = (0.5, 0, 0)", "least_direct_gap_eV": 4.13, "least_direct_gap_at": "Γ", "band_gap_with_spin_orbit_eV": 4.11}, "structure": {"cell": {"a": 6.083, "b": 6.738, "c": 13.559, "alpha": 81.52, "beta": 77.27, "gamma": 70.8}, "sites": [["C", "1a", 0, 0, 0], ["C", "1a", -0.0179, 0.4858, 0.523], ["C", "1a", 0.0412, 0.2242, 0.8381], ["C", "1a", 0.1046, 0.8569, 0.4379], ["C", "1a", 0.1652, 0.0302, 0.9008], ["C", "1a", 0.1744, 0.4733, 0.9144], ["C", "1a", 0.2365, 0.4876, 0.4948], ["C", "1a", 0.387, 0.3556, 0.5675], ["C", "1a", 0.4628, 0.1303, 0.581], ["C", "1a", 0.4543, 0.5218, 0.1346], ["C", "1a", 0.4737, 0.4224, 0.6363], ["C", "1a", 0.5535, 0.0644, 0.144], ["C", "1a", 0.5917, 0.078, 0.6561], ["C", "1a", 0.5966, 0.5355, 0.0302], ["C", "1a", 0.6038, 0.3723, 0.2082], ["C", "1a", 0.7374, 0.1587, 0.1626], ["C", "1a", 0.7564, 0.9869, 0.3461], ["C", "1a", 0.7659, 0.4765, 0.2375], ["C", "1a", 0.8029, 0.3926, 0.997], ["C", "1a", 0.8313, 0.6093, 0.8269], ["C", "1a", 0.8367, 0.6493, 0.4572], ["C", "1a", 0.8872, 0.004, 0.2364], ["C", "1a", 0.9065, 0.1943, 0.0621], ["C", "1a", 0.9002, 0.8182, 0.4118], ["C", "1a", 0.958, 0.4251, 0.895], ["H", "1a", 0.0435, 0.0501, 0.2366], ["H", "1a", 0.0619, 0.213, 0.0841], ["H", "1a", 0.0881, 0.8626, 0.0467], ["H", "1a", 0.1174, 0.6151, 0.9548], ["H", "1a", 0.1568, 0.2485, 0.7663], ["H", "1a", 0.2182, 0.891, 0.8582], ["H", "1a", 0.2823, 0.3466, 0.9593], ["H", "1a", 0.2888, 0.4982, 0.8424], ["H", "1a", 0.329, 0.0449, 0.9157], ["H", "1a", 0.3093, 0.434, 0.4183], ["H", "1a", 0.2995, 0.4733, 0.1331], ["H", "1a", 0.4237, 0.0248, 0.5395], ["H", "1a", 0.381, 0.6794, 0.1626], ["H", "1a", 0.4133, 0.0724, 0.2109], ["H", "1a", 0.4709, 0.1495, 0.0799], ["H", "1a", 0.4635, 0.5762, 0.6539], ["H", "1a", 0.4819, 0.3409, 0.2768], ["H", "1a", 0.5272, 0.6741, 0.981], ["H", "1a", 0.6334, 0.8995, 0.1276], ["H", "1a", 0.5895, 0.9558, 0.3492], ["H", "1a", 0.6844, 0.9307, 0.6927], ["H", "1a", 0.6722, 0.5868, 0.8115], ["H", "1a", 0.6706, 0.6335, 0.4483], ["H", "1a", 0.66, 0.6204, 0.2743], ["H", "1a", 0.7123, 0.1369, 0.3792], ["H", "1a", 0.78, 0.7597, 0.8604], ["H", "1a", 0.8496, 0.9669, 0.9816], ["H", "1a", 0.8776, 0.3743, 0.2896], ["H", "1a", 0.8862, 0.2002, 0.8189], ["H", "1a", 0.8817, 0.5222, 0.1704], ["H", "1a", 0.9522, 0.6199, 0.7548], ["H", "1a", 0.9134, 0.5126, 0.6034], ["H", "1a", 0.9522, 0.8471, 0.2083], ["H", "1a", 0.9769, 0.329, 0.5137], ["O", "1a", 0.1446, 1.0252, 0.4199], ["O", "1a", 0.2486, 0.7006, 0.4909], ["O", "1a", 0.6002, 0.2545, 0.6908]], "relaxed_in": "r²SCAN+rVV10", "starting_structure": "a measured one from the Crystallography Open Database"}, "ground_state": {"method": "r²SCAN+rVV10", "program": "dft", "energy_above_hull_meV_per_atom": 138, "band_gap_eV": 3.18, "magnetic_order": "none"}, "notes_on_the_results": {"notes": ["Spin–orbit coupling doesn't change the gap in r²SCAN on this structure, and so is taken not to change HSE06's.", "The remaining notes are on the crystal's structure and ground state.", "Its volume ends 6% smaller than in the measured structure from which it began. The calculation leaves out thermal and zero-point expansion."]}, "run_times": {"this_property": ["HSE06 single point with band energies (62 atoms, 12 k-points, bands at 6 k-points): 26 s on 16 vCPUs (AMD EPYC).", "r²SCAN single point, 2 runs (62 atoms): 14 s (24 k-points) and 24 s (90 k-points) on 16 vCPUs.", "r²SCAN single point with band energies, 2 runs (62 atoms, 24 k-points): 27 s (bands at 28 k-points) and 87 s (bands at 87 k-points) on 16 vCPUs (Intel Xeon).", "r²SCAN+SOC single point with band energies (62 atoms, 24 k-points, with a search for the band edges over many further k-points): 2.4 min on 16 vCPUs (Intel Xeon).", "Together these used 86 vCPU-minutes.", "Of these, the runs added for a study of the band edges with spin–orbit coupling (methods run: r²SCAN, r²SCAN+SOC) used 79 vCPU-minutes.", "A calculation may also rest on runs that weren't added for it."]}}